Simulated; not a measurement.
{"formula": "HfTiSnO6", "space_group": "P4_2nm", "property": "elastic stiffness", "method": {"name": "r²SCAN, from the stresses under strains of about 1% with the atoms relaxed, at 0 K", "program": "dft", "known_error": "In our tests of r²SCAN on semiconductors and insulators without moments, the bulk modulus was typically 6% from the measured one (167 crystals), and the shear modulus 4%, mostly too high (57)."}, "notes": ["The constants are the independent ones, in Voigt's notation, with x along a and y in the plane of a and b.", "The first three moduli are a polycrystal's, as Hill's means of Reuss's and Voigt's bounds, and they give the sound speeds and the Debye temperature. The hydrostatic bulk modulus is a single crystal's, in the limit of zero pressure. The minimum conductivity is Cahill's estimate of what vibrations alone would carry in the same solid fully disordered, at high temperature, and isn't the crystal's.", "An elastically stable crystal can still have unstable vibrations.", "The values leave out spin–orbit coupling.", "The remaining notes are on the crystal's structure and ground state.", "The gap in r²SCAN is typically 20 to 30% too narrow, by our tests."], "structure": {"cell": {"a": 4.736, "c": 9.382}, "sites": [["Hf", "2a", 0, 0, 0], ["Ti", "2a", 0, 0, 0.3316], ["Sn", "2a", 0, 0, 0.6667], ["O", "4c", 0.1919, 0.1919, 0.1747], ["O", "4c", 0.1902, 0.1902, 0.4944], ["O", "4c", 0.2044, 0.2044, 0.8323]], "relaxed_in": "r²SCAN", "starting_structure": "a calculated one from the Alexandria database"}, "values": {"bulk_modulus_GPa": 222, "shear_modulus_GPa": 107, "young_modulus_GPa": 276, "poisson_ratio": 0.29, "elastically_stable": true, "elastic_constants_GPa": {"C11": 279, "C12": 189, "C13": 157, "C33": 459, "C44": 107, "C66": 218}, "density_g_per_cm3": 6.96, "hydrostatic_bulk_modulus_GPa": 219, "bulk_modulus_bounds_GPa": [219, 225], "shear_modulus_bounds_GPa": [93.3, 121], "universal_anisotropy_index": 1.5, "bulk_over_shear_modulus": 2.07, "young_moduli_along_x_y_z_GPa": [144, 144, 353], "linear_compressibilities_along_x_y_z_per_TPa": [1.82, 1.82, 0.93], "longitudinal_sound_speed_km_per_s": 7.24, "transverse_sound_speed_km_per_s": 3.92, "mean_sound_speed_km_per_s": 4.37, "debye_temperature_K": 574, "minimum_lattice_thermal_conductivity_W_per_m_K": 1.6}, "ground_state": {"method": "r²SCAN", "program": "dft", "energy_above_hull_meV_per_atom": 51, "magnetic_order": "none"}, "run_times": {"this_property": ["r²SCAN relaxation in a fixed cell for the elastic constants, 5 runs (18 atoms, 100 k-points): from 15 s (4 steps) to 23 s (5 steps) on 16 vCPUs (AMD EPYC), summing to 1.7 min."]}}